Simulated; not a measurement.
{"series": "Monolayers with a vacancy on the site of an atom beside a vacancy on the site of an atom", "what_changes": "the host", "about": "These values are gathered from the members' own records, and the series may have further members that aren't given here. A pair of members is compared in the methods that have both. The methods disagree on it if two put it in opposite orders, each by more than any stated margin, and it's otherwise too close to tell if one is within that margin. Signs are counted likewise. A percentage is null where the mean size is within the margin. Agreement between methods doesn't show that they're right.", "quantities": [{"quantity": "the neutral defect's formation energy, with every element from its own phase, in eV", "methods_and_checks": ["Plane-wave DFT, of single defects or pairs in free-standing monolayers, in cells of 72 to 252 sites at Γ, with no spin–orbit coupling. Each charge's lowest shape and spin was searched for, and charged cells are corrected to a lone defect. HSE06, r²SCAN+rVV10 and rev-vdW-DF2 are relaxed on their own lattices. The screened hybrid, whose exact exchange follows the sheet's screening, is a single point on HSE06's structure. X_Y is X on a site of Y, v a vacancy, ad an adatom and i an interstitial. The levels missed their lab check, by about 15% of the gap against 12 that were measured on substrates, and ordered those no better than chance. HSE06's type of doping was right in 24 of 26 cases. No formation energy was checked against a measurement."], "members": [{"member": "v_As–v_As in arsenene", "note": "The defect overlaps its images, so this value depends on the cell's size. In r²SCAN+rVV10 it moves by +0.40 eV from Γ to the zone's boundary.", "HSE06": 2.56, "r²SCAN+rVV10": 2.35, "rev-vdW-DF2": 1.94}, {"member": "v_Sb–v_Sb in antimonene", "note": "The defect overlaps its images, so this value depends on the cell's size. In r²SCAN+rVV10 it moves by +0.32 eV from Γ to the zone's boundary.", "HSE06": 1.99, "r²SCAN+rVV10": 1.78, "rev-vdW-DF2": 1.47}], "agreement": {"margin": 0.1, "all methods": {"on_each_member's_sign": {"agree": 2, "disagree": 0}, "on_each_pair's_order": {"agree": 1, "disagree": 0}}, "r²SCAN+rVV10 against HSE06": {"on_each_member's_sign": {"agree": 2, "disagree": 0}, "on_each_pair's_order": {"agree": 1, "disagree": 0}, "mean_difference": -0.21, "mean_absolute_difference_as_percent_of_the_mean_size": 9.2, "mean_absolute_difference_in_changes_between_members_as_percent_of_their_mean_size": 0.0}, "rev-vdW-DF2 against HSE06": {"on_each_member's_sign": {"agree": 2, "disagree": 0}, "on_each_pair's_order": {"agree": 1, "disagree": 0}, "mean_difference": -0.57, "mean_absolute_difference_as_percent_of_the_mean_size": 25.1, "mean_absolute_difference_in_changes_between_members_as_percent_of_their_mean_size": 17.5}}}, {"quantity": "the (0/-1) level, in eV above the middle of each method's own gap", "methods_and_checks": ["Plane-wave DFT, of single defects or pairs in free-standing monolayers, in cells of 72 to 252 sites at Γ, with no spin–orbit coupling. Each charge's lowest shape and spin was searched for, and charged cells are corrected to a lone defect. HSE06, r²SCAN+rVV10 and rev-vdW-DF2 are relaxed on their own lattices. The screened hybrid, whose exact exchange follows the sheet's screening, is a single point on HSE06's structure. X_Y is X on a site of Y, v a vacancy, ad an adatom and i an interstitial. The levels missed their lab check, by about 15% of the gap against 12 that were measured on substrates, and ordered those no better than chance. HSE06's type of doping was right in 24 of 26 cases. No formation energy was checked against a measurement."], "members": [{"member": "v_As–v_As in arsenene", "note": "HSE06's gap is 2.27 eV.", "HSE06": 0.85, "screened hybrid": 0.75, "r²SCAN+rVV10": 0.71, "rev-vdW-DF2": 0.73}, {"member": "v_Sb–v_Sb in antimonene", "note": "HSE06's gap is 1.80 eV.", "HSE06": 0.78, "screened hybrid": 0.71, "r²SCAN+rVV10": 0.67, "rev-vdW-DF2": 0.68}], "agreement": {"margin": 0.1, "all methods": {"on_each_member's_sign": {"agree": 2, "disagree": 0}, "on_each_pair's_order": {"agree": 0, "disagree": 0, "too_close_to_tell": 1}}, "screened hybrid against HSE06": {"on_each_member's_sign": {"agree": 2, "disagree": 0}, "on_each_pair's_order": {"agree": 0, "disagree": 0, "too_close_to_tell": 1}, "mean_difference": -0.085, "mean_absolute_difference_as_percent_of_the_mean_size": 10.4, "mean_absolute_difference_in_changes_between_members_as_percent_of_their_mean_size": null}, "r²SCAN+rVV10 against HSE06": {"on_each_member's_sign": {"agree": 2, "disagree": 0}, "on_each_pair's_order": {"agree": 0, "disagree": 0, "too_close_to_tell": 1}, "mean_difference": -0.125, "mean_absolute_difference_as_percent_of_the_mean_size": 15.3, "mean_absolute_difference_in_changes_between_members_as_percent_of_their_mean_size": null}, "rev-vdW-DF2 against HSE06": {"on_each_member's_sign": {"agree": 2, "disagree": 0}, "on_each_pair's_order": {"agree": 0, "disagree": 0, "too_close_to_tell": 1}, "mean_difference": -0.11, "mean_absolute_difference_as_percent_of_the_mean_size": 13.5, "mean_absolute_difference_in_changes_between_members_as_percent_of_their_mean_size": null}}}]}